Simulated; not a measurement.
{"property": "capture of carriers at a defect's level", "host": "zinc-blende GaAs", "formula": "GaAs", "space_group": "F-43m", "defect": "B on a site of Ga next to Cu on a site of Ga", "symbol": "B_Ga–Cu_Ga", "level": "(0/-1)", "series": ["Capture at the levels of B_Ga–Cu_Ga in zinc-blende GaAs", "Capture at the (0/-1) level of B_Ga in zinc-blende GaAs, alone and with a neighbouring defect", "Capture at the (0/-1) level of Cu_Ga in zinc-blende GaAs, alone and with a neighbouring defect"], "method": "Every value is calculated by DFT, and not measured, in our plane-wave PAW DFT code. Each is under its method's name: the screened hybrid HSE06; DD-r²SCAN, which is r²SCAN with a share of 1/ε∞ = 0.086 of unscreened exact exchange; the middle-range hybrid HISS; or plain r²SCAN, whose gap is too narrow. The cell has 216 sites, on r²SCAN's lattice, with one mean-value k-point and smooth cutoffs centred on 360 eV (HSE06 and HISS) and 450 eV (DD-r²SCAN and r²SCAN). The defect's runs and the band edges take large frozen cores for As. Each charge's start came from a search of many sites, shapes and spins in r²SCAN and HSE06, on an earlier build. HSE06 relaxed those starts. To find two states that a downhill path joins, one charge's structure is then given the other charge and relaxed. Each method relaxed both states at those spins, and followed each along the line through the minima, with closed shells kept unpolarised. Lower electronic states were searched for at both minima's structures, and not at the other points. The points take a looser SCF tolerance than the default, which moved a test's energy by under 0.2 meV. Where the carrier leaves its orbital on the defect, the difference of the two curves is extended as a straight line. Levels have Kumagai and Oba's correction (Phys. Rev. B 89, 195205), and count from that method's own band edges. The ions beyond the cell are added, as a second vibration that a point charge displaces, to the relaxation energies, Huang–Rhys factors, light, barriers and cross-sections. Cross-sections follow Alkauskas, Yan and Van de Walle (Phys. Rev. B 90, 075202), on each method's anharmonic curves. All take HSE06's electron–phonon coupling with the bands within 26 meV of the edge, uncorrected for the cell's charge, and a point charge's Sommerfeld factor at HSE06's harmonic mean mass. That analysis is by our own code. There is no spin–orbit coupling, dispersion term, vibrational entropy or narrowing of the gap by vibrations.", "lab_check": {"result": "This kind missed most of the marks that were set before it was compared with measurements. Only its levels passed. The figures are HSE06's, mostly for Si, Ge and GaN, and no gate oxide or silicon nitride was checked.", "levels": "Passed in HSE06 and DD-r²SCAN, and missed in the other two. 55 of 57 were found, and missed by 0.13 eV on average (10% of the gap), and by up to 0.67. DD-r²SCAN's missed by 0.13, HISS's by 0.18 and r²SCAN's by 0.28. Differences within a host missed by 0.14 eV, which is 90% of their mean size, though those over 0.2 eV had the right sign in 93% of pairs. The only three in oxides (Ga₂O₃ and ZnO) were all about 0.4 eV too shallow (34 to 71% of their depth). HSE06's gaps of GaN and AlN are 8% too narrow, and the other hybrids' 5 to 16% too wide. Oxides' gaps may be further off.", "relaxation_energies": "Missed. 20 were too large by 0.17 eV on average (53% of the measured mean), as an offset and not a factor, and the other hybrids' were larger still. In GaN about 0.07 eV of that comes from how the measured ones are defined. Changes within a host were good to 28%, and those over 0.1 eV had the right sign in 96% of pairs. Ten phonon energies were 37% too low, largely as they leave out the ions beyond the cell.", "light": "Missed. All 16 energies were too low, by 0.45 eV on average (17%; DD-r²SCAN's missed by 12% and HISS's by 11%) and by up to 1.3 in ZnO, though changes over 0.2 eV within a host all had the right sign. Ten widths in GaN were within 11% on average, but their order was unreliable.", "cross_sections": "Missed badly. 30 of 44 got a value. The 16 that release under three times their relaxation energy were off by a median factor of 10, and by up to 10⁵. The other 14 were off by a median factor of about 6,000, and by up to 10¹⁰ or more, nearly all too low, as were all 7 at attractive centres.", "barriers": "Missed. The cross-sections' own had a value for only 11, which missed by 0.02 eV on average, or as much as their size. Of the 16 classical barriers on the curves, 8 were under 0.1 eV, and the rest were 0.12 to 2.3 eV. So a high barrier or a small cross-section here doesn't show that the real capture is slow."}, "known_error": "A random sample, of 69 levels of 25 defects, was repeated in HSE06 in a cell about twice as large, at one k-point. In gaps over 2 eV the levels moved by 0.3% of the gap on average, the relaxation energies by 1.5% of their mean and the barriers by 5% of theirs. In narrower gaps those were 1.3%, 7% and 27%, the last mostly in a few cases. Cross-sections typically moved under twofold, but at worst by over 10⁵ (in Ge). By the later, fuller set of those repeats, about one in nine distances between the minima, and one in seven Huang–Rhys factors, moved by 10% or more. Searching 26 crossings in all coordinates changed their barriers by about 20% of their mean, and lowered 5 by over 0.1 eV. In a small cell, VASP's HSE06 repeated 172 sums of the two relaxation energies to 0.3% of their mean in the wider gaps, and to 0.5% in the narrower. In one more it ended in another electronic state, and was 55% higher. A barrier that rests on an extended curve is rough. Searching 61 defects again, with three times the random moves, found a lower state at 7 of their 183 stable charges (4%).", "definitions": "Q is the mass-weighted distance along the straight line from the higher charge's minimum (x = 0) to the lower's (x = 1). A charge's relaxation energy is its energy at the other's structure above its own minimum. Its phonon energy is from the cell's curvature along Q about that minimum, and its Huang–Rhys factor counts the phonons in its relaxation. A barrier on the curves is the least classical energy at which the two states meet, with the carrier at its band's edge. Tunnelling or a crossing off the line can make a real activation energy far lower, and a repulsive centre's field adds to it. Marcus's is (released − λ)²/4λ, for the mean relaxation energy λ, where the two are within twofold. A capture is inverted if it releases more than the final charge's relaxation energy. Light's energies are vertical ones, between the level and that band's edge. They're given where they lie in the gap and both charges keep the carrier on the defect, and don't show that it glows. A width is at half height, for a Gaussian. It takes one vibration along the line for all those in the cell, and so is narrower than they would give wherever soft and stiff ones both take part. A cross-section is for direct capture by many phonons alone, into one final structure, and is the coefficient over √(3kT/m), with the density-of-states mass. It leaves out capture through excited or hydrogen-like states, other vibrations, Auger capture and light, so a real one can be far larger. The carrier is taken to be in its band, though many oxides trap holes by themselves. A host's atom between the sites, with an empty site beside it, has sometimes just swung aside by about 1 Å, with its bonds whole. A small v is a vacancy.", "notes_with_values_in_HSE06_unless_they_name_another_method": ["Some of these results are doubtful; see the notes after them."], "band_gap_eV": {"HSE06": 1.35, "DD-r²SCAN": 1.35, "HISS": 1.72, "r²SCAN": 0.96}, "level_above_valence_band_eV": {"HSE06": 0.14, "DD-r²SCAN": 0.2, "HISS": 0.14, "r²SCAN": 0.14}, "distance_between_the_minima_u½Å": {"HSE06": 1.05, "DD-r²SCAN": 0.92, "HISS": 1.2, "r²SCAN": 0.78}, "longest_move_of_an_atom_Å": {"HSE06": 0.04, "DD-r²SCAN": 0.03, "HISS": 0.04, "r²SCAN": 0.03}, "part_of_each_relaxation_energy_from_ions_beyond_the_cell_eV": 0.01, "states": [{"charge": 0, "net_spin_μB": 0, "structure_in_HSE06": "One B lies on a 4-fold site of Ga, with 4 As at 2.12 to 2.17 Å. One Cu lies on a 4-fold site of Ga, with 4 As at 2.38 to 2.41 Å. Those two atoms are 3.95 Å apart.", "relaxation_energy_eV": {"HSE06": 0.04, "DD-r²SCAN": 0.04, "HISS": 0.05, "r²SCAN": 0.03}, "phonon_energy_meV": {"HSE06": 14, "DD-r²SCAN": 15, "HISS": 15, "r²SCAN": 15}, "Huang_Rhys_factor": {"HSE06": 2.3, "DD-r²SCAN": 1.9, "HISS": 2.9, "r²SCAN": 1.5}}, {"charge": -1, "net_spin_μB": 1, "structure_in_HSE06": "One B lies on a 4-fold site of Ga, with 4 As at 2.12 to 2.17 Å. One Cu lies on a 4-fold site of Ga, with 4 As at 2.39 to 2.41 Å. Those two atoms are 3.94 Å apart.", "relaxation_energy_eV": {"HSE06": 0.05, "DD-r²SCAN": 0.04, "HISS": 0.06, "r²SCAN": 0.03}, "phonon_energy_meV": {"HSE06": 15, "DD-r²SCAN": 16, "HISS": 16, "r²SCAN": 16}, "Huang_Rhys_factor": {"HSE06": 2.5, "DD-r²SCAN": 2.0, "HISS": 3.1, "r²SCAN": 1.5}}], "electron_capture": {"reaction": "B_Ga–Cu_Ga(0) + e⁻ → B_Ga–Cu_Ga(-1)", "centre": "neutral", "energy_released_eV": {"HSE06": 1.21, "DD-r²SCAN": 1.15, "HISS": 1.58, "r²SCAN": 0.82}, "barrier_on_the_curves_eV": {"HSE06": "over 2.5", "DD-r²SCAN": "over 2.5", "HISS": "over 2.5", "r²SCAN": "over 2.5"}, "Marcus's_barrier_eV": {"HSE06": "over 2.5", "DD-r²SCAN": "over 2.5", "HISS": "over 2.5", "r²SCAN": "over 2.5"}, "emitted_light_eV": {"HSE06": 1.16, "DD-r²SCAN": 1.11, "HISS": 1.53, "r²SCAN": 0.79}, "its_width_at_0_K_eV": {"HSE06": 0.08, "DD-r²SCAN": 0.07, "HISS": 0.08, "r²SCAN": 0.07}, "absorbed_light_that_frees_the_carrier_eV": {"HSE06": 1.25, "DD-r²SCAN": 1.18, "HISS": 1.64, "r²SCAN": 0.85}, "doubts_on_the_cross_section": "In HSE06 the capture releases over three times its relaxation energy, where one vibration gives far too little, and other routes usually take over. The coupling along the line is very weak, as it is where symmetry forbids it, so other vibrations, or a band just past the edge, may carry the capture.", "direct_multiphonon_cross_section_at_300_K_cm²": {"HSE06": "under 1e-24", "DD-r²SCAN": "under 1e-24", "HISS": "under 1e-24", "r²SCAN": "under 1e-24"}, "in_HSE06": {"coupling_eV_per_u½Å": 0.0005, "coupling_taken_at": "B_Ga–Cu_Ga(0)", "Sommerfeld_factor_at_300_K": 1.0}}, "hole_capture": {"reaction": "B_Ga–Cu_Ga(-1) + h⁺ → B_Ga–Cu_Ga(0)", "centre": "attractive", "energy_released_eV": {"HSE06": 0.14, "DD-r²SCAN": 0.2, "HISS": 0.14, "r²SCAN": 0.14}, "barrier_rests_on_an_extended_curve_in": "HSE06 and HISS", "barrier_on_the_curves_eV": {"HSE06": 0.06, "DD-r²SCAN": 0.24, "HISS": 0.04, "r²SCAN": 0.1}, "Marcus's_barrier_eV": {"HSE06": 0.05, "DD-r²SCAN": 0.17, "HISS": 0.03, "r²SCAN": 0.08}, "emitted_light_eV": {"HSE06": 0.1, "DD-r²SCAN": 0.16, "HISS": 0.08, "r²SCAN": 0.11}, "its_width_at_0_K_eV": {"HSE06": 0.07, "DD-r²SCAN": 0.07, "r²SCAN": 0.07}, "absorbed_light_that_frees_the_carrier_eV": {"HSE06": 0.19, "DD-r²SCAN": 0.24, "HISS": 0.19, "r²SCAN": 0.17}, "doubts_on_the_cross_section": "In HSE06 the capture releases over three times its relaxation energy, where one vibration gives far too little, and other routes usually take over.", "direct_multiphonon_cross_section_at_300_K_cm²": {"HSE06": 1.8e-14, "DD-r²SCAN": 6.4e-16, "HISS": 3.6e-14, "r²SCAN": 6.4e-15}, "its_range_among_the_hybrids_in_decades": 1.8, "in_HSE06": {"coupling_eV_per_u½Å": 0.017, "coupling_taken_at": "B_Ga–Cu_Ga(0)", "Sommerfeld_factor_at_300_K": 4.5, "coefficient_at_300_K_cm³_per_s": 2.7e-07, "cross_section_cm²": {"150 K": 1.4e-14, "450 K": 2e-14}, "its_activation_energy_near_300_K_eV": 0.01}}, "agreement_between_methods": {"the_level_lies": {"in the gap's lower half": "HSE06, DD-r²SCAN, HISS and r²SCAN"}, "the_lower_barrier_on_the_curves_is": {"the hole's": "HSE06, DD-r²SCAN, HISS and r²SCAN"}, "the_electron's_capture_is": {"inverted": "HSE06, DD-r²SCAN, HISS and r²SCAN"}, "the_hole's_capture_is": {"inverted": "HSE06, DD-r²SCAN, HISS and r²SCAN"}, "range_of_λ_among_the_hybrids_as_percent_of_its_mean": 36}, "atoms_in_HSE06": {"orbital_that_takes_the_carrier": "By Löwdin's projections at x = 0.5 and one k-point, which can make like atoms differ, it has 15% on As7 (mostly p), 10% on Cu1 (mostly d), 9% on As1 (mostly p) and 7% on As6 (mostly p), and 21% on the half of the atoms that is furthest from the defect.", "bonds_and_near_distances_that_change_most_Å_from_0_to_-1": ["As1–Ga1 2.525 → 2.496", "As6–Ga3 2.478 → 2.450", "As7–Ga4 2.476 → 2.456", "Ga2–As7 2.458 → 2.443", "As5–Ga5 2.447 → 2.432", "Ga4–As8 2.491 → 2.477"], "columns": "atom | place at x = 0, in Å from the defect's middle | move to x = 1, in Å | moments at x = 0 and 1, in μB | Bader charges likewise", "nearest_atoms": ["B1 | -1.39 0.02 1.40 | 0.01 -0.01 0.00 | 0.00 0.00 | 0.24 0.24", "Cu1 | 1.39 -0.02 -1.40 | 0.00 0.00 0.00 | 0.00 0.25 | 0.22 0.25", "As1 | -0.10 -1.10 0.15 | 0.00 -0.02 -0.01 | 0.00 0.09 | -0.50 -0.53", "As2 | -2.63 -1.22 2.64 | 0.00 0.00 0.00 | 0.00 0.01 | -0.64 -0.65", "As3 | -2.62 1.28 0.13 | 0.01 0.00 -0.01 | 0.00 0.00 | -0.64 -0.65", "As4 | -0.13 1.28 2.64 | 0.01 0.00 -0.01 | 0.00 0.00 | -0.64 -0.65", "As5 | 0.08 1.35 -2.84 | 0.01 0.02 0.00 | 0.00 0.03 | -0.72 -0.74", "As6 | 2.86 -1.26 -2.81 | -0.01 -0.02 0.00 | 0.00 0.07 | -0.69 -0.72", "As7 | 2.87 1.32 -0.04 | -0.01 0.02 -0.02 | 0.00 0.16 | -0.62 -0.67", "Ga1 | -1.33 -2.66 -1.40 | 0.00 -0.01 0.03 | 0.00 0.02 | 0.79 0.79", "Ga2 | 1.40 2.73 1.32 | 0.02 0.01 0.00 | 0.00 0.01 | 0.79 0.80", "Ga3 | 1.48 -2.72 -4.26 | 0.02 -0.01 0.01 | 0.00 0.02 | 0.80 0.80", "Ga4 | 4.25 2.78 -1.47 | 0.01 0.02 0.02 | 0.00 0.02 | 0.79 0.80", "Ga5 | 1.43 2.81 -4.28 | -0.01 0.01 0.01 | 0.00 0.01 | 0.81 0.81", "Ga6 | 4.32 0.02 1.39 | -0.02 0.02 -0.02 | 0.00 0.00 | 0.80 0.80", "As8 | 5.69 4.24 -0.05 | 0.01 0.01 0.00 | 0.00 0.03 | -0.79 -0.81"]}, "curves_in_HSE06": {"columns": "x | Q in u½Å | the cell's energy in eV above its own minimum, of B_Ga–Cu_Ga(0) | of B_Ga–Cu_Ga(-1). Brackets mark a point that the curve leaves out, as one charge's electrons are changing their state there or before it, and a dash one that wasn't obtained.", "points": ["-9.59 | -10.08 | 2.593 | 3.327", "-7.03 | -7.39 | 1.398 | 1.950", "-4.62 | -4.86 | 0.602 | 0.971", "-2.25 | -2.37 | 0.142 | 0.330", "0.00 | 0.00 | 0.000 | 0.031", "0.25 | 0.26 | 0.002 | 0.018", "0.50 | 0.53 | 0.007 | 0.008", "0.75 | 0.79 | 0.015 | 0.002", "1.00 | 1.05 | 0.027 | 0.000", "3.11 | 3.27 | (0.255) | 0.140", "5.37 | 5.64 | (0.713) | 0.581", "7.97 | 8.38 | – | 1.399", "10.59 | 11.14 | – | 2.658"]}, "host_crystal": {"primitive_cell_Å": ["2.8340 -2.8341 0.0000", "-2.8340 0.0000 -2.8340", "2.8340 2.8341 0.0000"], "supercell_matrix": [[3, 6, 3], [3, 0, 3], [3, 0, -3]], "nearest_image_Å": 17, "means_over_directions_in_r²SCAN": {"optical_permittivity": 11.67, "static_permittivity": 13.6, "mean_longitudinal_optical_phonon_meV": 36}, "masses_of_one_band_and_valley_in_HSE06": {"electron": {"density_of_states": 0.061, "harmonic_mean": 0.061}, "hole": {"density_of_states": 0.58, "harmonic_mean": 0.13}}}, "notes_on_the_results": {"notes_with_values_in_HSE06_unless_they_name_another_method": ["In the search for starts B_Ga–Cu_Ga(0) had another spin within 0.1 eV, so its spin is undecided.", "In r²SCAN the carrier's orbital reaches across much of the cell, so its values may depend on the cell's size.", "In this host bonds that should be equal can come out slightly unequal. "]}, "run_times": ["HSE06 relaxation and search for lower electronic states in our DFT code, 3 runs (216 atoms): 49 to 53 s each on one H100.", "HSE06 in our DFT code: both charges' relaxations, the points of both curves, and the searches for lower electronic states (216 atoms): 417 s on one H100.", "HSE06 relaxation of the perfect supercell, and band edges in the primitive cell, in our DFT code (216 atoms): 17 s on one H200.", "HSE06 electron–phonon couplings with the band edges in our DFT code (216 atoms): 269 s on one H100.", "DD-r²SCAN in our DFT code: both charges' relaxations, the points of both curves, and the searches for lower electronic states (216 atoms): 548 s on one H100.", "DD-r²SCAN relaxation of the perfect supercell, and band edges in the primitive cell, in our DFT code (216 atoms): 23 s on one H100.", "HISS in our DFT code: both charges' relaxations, the points of both curves, and the searches for lower electronic states (216 atoms): 657 s on one H100.", "HISS relaxation of the perfect supercell, and band edges in the primitive cell, in our DFT code (216 atoms): 28 s on one H200.", "r²SCAN in our DFT code: both charges' relaxations, the points of both curves, and the searches for lower electronic states (216 atoms): 2,935 s on 32 vCPUs (Intel Xeon 6975P-C).", "r²SCAN relaxation of the perfect supercell, and band edges in the primitive cell, in our DFT code (216 atoms): 41 s on 32 vCPUs (AMD EPYC)."]}